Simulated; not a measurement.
{"formula": "WS2", "space_group": "P-6m2", "property": "self-trapping of a carrier as a small polaron", "of": {"carrier": "hole"}, "method": {"name": "r²SCAN+rVV10 supercell at one k-point, searched from several distortions in PBEsol, with the carrier's self-interaction avoided by taking its energy from an orbital of the distorted, neutral cell and its forces from a run with a twentieth of it", "program": "VASP 6.6.1, with our DFT code for the permittivities", "known_error": "In 34 cases in oxides and halides, of which only three were free holes, it agreed with measurement on whether a carrier traps itself."}, "notes": ["Only a few of the crystal's bonds and sites were distorted, so a trap elsewhere isn't ruled out.", "The values leave out spin–orbit coupling.", "The remaining notes are on the crystal's structure and ground state.", "The gap in r²SCAN+rVV10 is typically 20 to 30% too narrow, by our tests."], "structure": {"cell": {"a": 3.169, "c": 19.319}, "sites": [["W", "1a", 0, 0, 0], ["W", "2h", "1/3", "2/3", 0.3233], ["S", "2g", 0, 0, 0.2424], ["S", "2g", 0, 0, 0.4042], ["S", "2h", "1/3", "2/3", 0.0809]], "relaxed_in": "r²SCAN+rVV10", "starting_structure": "a calculated one from the Alexandria database"}, "values": {"trapping_energy_eV": 0.0}, "ground_state": {"method": "r²SCAN+rVV10", "program": "our DFT code", "energy_above_hull_meV_per_atom": 8, "magnetic_order": "none"}, "notes_on_the_results": {"notes": ["The supercell has 81 atoms, and its images lie 9.5 Å apart. In that cell, at one mean-value k-point, away from Γ, VASP relaxed seven starting distortions with PBEsol, in which none bound the hole, and then the likeliest of them with r²SCAN+rVV10. In r²SCAN+rVV10, at that k-point, the undistorted cell's highest filled orbital is 75% on W and 25% on S, counting only what lies within spheres about the atoms.", "No self-trapped hole was found. From the likeliest starting structure it spread too far to count as localised in both functionals, even when the forces that it exerts on the atoms were artificially increased. So the trapping energy is given as 0. A large polaron, wider than the cell, isn't ruled out.", "A starting distortion around a single atom was calculated for W and S. A lower state may have been missed, since the starting structures covered two of the three sites of S.", "The remaining notes are on the crystal's structure and ground state.", "The crystal lies 8 meV per atom above another structure of this formula, a measured one (COD 9012191) in space group P6_3/mmc."]}, "run_times": {"this_property": ["Our DFT code, r²SCAN single point, 2 runs (9 atoms): 6 s (98 k-points) and 12 s (288 k-points) on 4 vCPUs (AMD EPYC).", "Our DFT code, r²SCAN single point with band energies, 3 runs (9 atoms, 98 k-points): from 6 s (bands at 8 k-points) to 14 s (bands at 67 k-points) on 4 vCPUs (AMD EPYC), summing to 29 s.", "Our DFT code, r²SCAN DFPT Γ-point phonons, permittivity and Born charges with their ground state (9 atoms, 162 k-points, further k-points of its own for the field's response): 32 s on 16 vCPUs (Intel Xeon)."]}}